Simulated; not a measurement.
{"formula": "Sr2Au4ZnSi3", "space_group": "P-4m2", "property": "electric field gradients and quadrupole couplings", "method": {"name": "r²SCAN", "program": "dft", "known_error": "These runs use's own PAW data, which differ from the ground state's."}, "notes": ["The gradients are for atoms at rest. Vzz is the tensor's principal value of largest size. A coupling is the size of eQVzz/h, for the isotope's tabulated quadrupole moment Q (Stone, IAEA, INDC(NDS)-0833, 2021). A site's number counts its element's sites in the structure's order.", "Spin–orbit coupling is left out, which can move the gradients at and beside Au. In our tests it moved some heavy elements' by next to nothing, and Bi's in Bi₂Se₃ by over half."], "caution": "Some of these results are doubtful; see the notes after them.", "values": {"sites": {"Sr": {"Vzz_1e21_V_per_m2": 1.66, "asymmetry": 0.15, "isotope": "87Sr", "quadrupole_coupling_size_MHz": 12.2, "highest_NQR_line_MHz": 2.03}, "Au1": {"Vzz_1e21_V_per_m2": -5.08, "asymmetry": 0.0, "Vzz_axis": "along c", "isotope": "197Au", "quadrupole_coupling_size_MHz": 67.2, "highest_NQR_line_MHz": 33.6}, "Au2": {"Vzz_1e21_V_per_m2": -2.92, "asymmetry": 0.0, "Vzz_axis": "along c", "isotope": "197Au", "quadrupole_coupling_size_MHz": 38.6, "highest_NQR_line_MHz": 19.3}, "Au3": {"Vzz_1e21_V_per_m2": 18.2, "asymmetry": 0.1, "Vzz_axis": "at right angles to c", "isotope": "197Au", "quadrupole_coupling_size_MHz": 241, "highest_NQR_line_MHz": 120}, "Zn": {"Vzz_1e21_V_per_m2": 1.07, "asymmetry": 0.0, "isotope": "67Zn", "quadrupole_coupling_size_MHz": 3.16, "highest_NQR_line_MHz": 0.949}, "Si1": {"Vzz_1e21_V_per_m2": -1.38, "asymmetry": 0.0}, "Si2": {"Vzz_1e21_V_per_m2": 0.49, "asymmetry": 0.67}}}, "structure": {"cell": {"a": 4.418, "c": 10.304}, "sites": [["Sr", "2g", 0, 0.5, 0.2489], ["Au", "1a", 0, 0, 0], ["Au", "1b", 0.5, 0.5, 0], ["Au", "2g", 0, 0.5, 0.629], ["Zn", "1c", 0.5, 0.5, 0.5], ["Si", "1d", 0, 0, 0.5], ["Si", "2g", 0, 0.5, 0.8702]], "relaxed_in": "r²SCAN", "starting_structure": "a calculated one from the Alexandria database"}, "ground_state": {"method": "r²SCAN", "program": "dft", "energy_above_hull_meV_per_atom": 6, "magnetic_order": "none"}, "notes_on_the_results": {"notes": ["At Au1, a coarser mesh of k-points changes the gradient by 8%.", "At Au2, a coarser mesh of k-points changes the gradient by 6%.", "By Löwdin's projections in the DFT code, Au1's d orbitals hold 9.58 electrons, and dxy + dx²−y² − (dxz + dyz)/2 − dz² is +0.02, with z along the axis of Vzz; Au2's d orbitals hold 9.58 electrons, and dxy + dx²−y² − (dxz + dyz)/2 − dz² is +0.01, with z along the axis of Vzz; Au3's d orbitals hold 9.58 electrons, and dxy + dx²−y² − (dxz + dyz)/2 − dz² is −0.04, with z along the axis of Vzz. These counts move charge from anions to cations, so they compare only between sites with like neighbours, and to about 0.03 electron. A positive imbalance makes Vzz more positive, but uneven p orbitals, which aren't counted, often outweigh it.", "The gradient at Au1, Au2 and Au3 is less sure than the known error says. Those of linear gold(I) were 11 to 38% too small, and those of square-planar gold(III) up to 1.9 mm/s off, most of all where the measured one is near zero.", "At Sr, Zn, Si1 and Si2, a coarser mesh of k-points may change the gradient by up to a quarter, or by 0.04 × 10²¹ V/m² where it is small."]}, "run_times": {"this_property": ["r²SCAN single point with electric field gradients (10 atoms, 1,960 k-points): 3.4 min on 4 vCPUs (Intel Xeon).", "r²SCAN single point with electric field gradients on a coarser k-mesh as a check (10 atoms, 968 k-points): 37 s on 4 vCPUs (Intel Xeon).", "r²SCAN single point (10 atoms, 432 k-points): 37 s on 4 vCPUs (AMD EPYC).", "Together these used 19 vCPU-minutes."]}}